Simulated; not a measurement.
{"material": "amorphous SiO₂/largely crystalline HfO₂ with an oxide layer of 75% Ce and 25% Ta", "family": "dipole layers between amorphous silica and largely crystalline hafnia", "design": {"dopant": "Ce", "codopant": "Ta", "share": 25}, "added_cations_1e14_per_cm2": {"Ce": 5.44, "Ta": 1.81}, "method": "Learned potentials made this structure. NEP89 quenched the two films, and PET-MAD relaxed them, and then, with every mass set to 25 u, melted the middle of the stack at 5000 K, held it at 3200 K for 4.5 ps, cooled it to 1400 K in 9 ps and then to 100 K, and relaxed it. r²SCAN at 500 eV (PAW, Γ point, dipole correction) then relaxed it for up to 12 steps, towards 0.12 eV/Å. Atoms tagged 0 stayed where the potentials put them, and those tagged 2 moved as one body. The undoped stacks' and crystalline oxides' values were calculated beforehand in the DFT code, with the same PAW files. A threshold shift is the vacuum step of a blank, which is the same stack with a layer of HfO₂, less this stack's.", "check_against_measurements": "This method missed its check: for six elements, differences between mean shifts were 0.32 V off, where 0.25 was allowed and predicting no change gives 0.44. That supports a large change's direction, and not its size. The other quantities are unchecked. No measured shift was compared for Ce.", "limits": "There is no silicon channel, gate metal or fixed charge, and the layer was put at the interface by hand. The potentials have no explicit long-range electrostatics. PET-MAD's energies favour large dipoles more than r²SCAN's do, so it probably exaggerates differences between layers. The slab's free faces can set its gap. The melt's height is fixed by an assumed volume for each oxide, which the added thickness mostly repeats.", "note": "This is one small glass. Its step scatters from glass to glass by 0.6 to 1.2 V, depending on the layer, so only the mean of many is a prediction. A state's shares are as the DFT code divides it among the atoms, and another division would give other shares.", "zero_of_the_shifts": "The blank only adds HfO₂ to HfO₂, which should shift nothing, yet its vacuum step lies 0.26 ± 0.05 V from that of the stack with no layer, for an unknown cause. So the zero of these shifts is unsure by about that much, and those from the blank were mostly more negative than the measured ones.", "threshold_shift_of_all_cells_V": {"mean": -0.373, "standard_error": 0.055, "cells": 120, "mean_from_the_stack_with_no_layer": -0.098}, "r2SCAN": {"vacuum_step_hafnia_less_silica_eV": -0.639, "slab_gap_eV": 1.058, "highest_filled_state_shares": {"Si": 0.0, "O": 0.95, "Hf": 0.04, "Ce": 0.01, "Ta": 0.0}, "lowest_empty_state_shares": {"Si": 0.0, "O": 0.04, "Hf": 0.0, "Ce": 0.95, "Ta": 0.0}, "threshold_shift_V": -1.145, "largest_force_left_eV_per_angstrom": 0.19, "dopants": {"Ce": {"effective_coordination_number": 5.04, "oxygen_bond_angstrom": 2.239, "share_of_its_oxygens_on_Si": 0.29, "share_of_its_oxygens_on_Hf": 0.61}, "Ta": {"effective_coordination_number": 5.14, "oxygen_bond_angstrom": 1.956, "share_of_its_oxygens_on_Si": 0.33, "share_of_its_oxygens_on_Hf": 0.22}}, "Si_O_Si_bridges": 41, "oxygens_on_one_Si": 14, "O_O_bonds": 0}, "structure_from_the_learned_potentials": {"cell_angstrom": [10.5, 10.5, 30.0], "elements": "Si Si Si O O Si O Si O O O O O Si O Si O Si O O O Si O O Si O O O O O Si Si Si O Si Si O Si O O O O Si O Si O O O O O Si Si O O O Si Si O O O Si O O Si O O O O O O O O O O Hf O Hf Hf Hf O O Hf O O O O O O Hf Hf O Hf Hf O O Hf Hf O O Hf Hf Hf O O O Hf O Hf O Hf Hf O O O O O Hf O O Hf O O O O O O O O O O Hf O O O O O Hf O O Hf O O O Hf Ce Ce O O O Ce O Ce O Ta O O Ce O O O O Ce O O O Ta O O O", "tags": "0111111110000101010111011111001000110011111001111100000000010000100101112111222211211221122121221212212121112212111211221111212112112221212222211111111111111111111111111", "positions_angstrom": [[6.223, 4.49, 6.708], [5.315, 4.532, 9.412], [8.635, 2.294, 10.72], [1.18, 0.505, 10.885], [8.262, 9.138, 13.208], [2.504, 4.838, 9.964], [1.069, 5.014, 9.224], [6.877, 5.946, 15.033], [7.423, 5.063, 13.783], [4.187, 0.811, 6.057], [7.568, 8.087, 6.159], [6.368, 3.982, 8.236], [7.666, 4.291, 5.96], [3.349, 7.509, 11.46], [9.73, 7.758, 7.64], [0.26, 1.6, 15.119], [4.166, 2.169, 8.251], [10.137, 9.711, 16.586], [9.373, 4.705, 7.894], [9.31, 1.732, 12.057], [10.07, 9.265, 18.115], [7.66, 9.042, 14.718], [4.89, 8.663, 6.512], [3.673, 7.385, 13.044], [8.31, 9.058, 11.604], [6.07, 5.788, 10.082], [7.433, 7.784, 11.058], [7.392, 10.323, 11.003], [3.679, 10.112, 8.351], [10.27, 10.38, 7.368], [7.509, 0.164, 9.393], [9.988, 9.17, 8.382], [6.169, 7.696, 6.968], [6.127, 0.39, 8.533], [6.158, 7.385, 10.123], [5.541, 2.292, 11.387], [9.416, 6.224, 5.61], [9.2, 7.764, 6.105], [9.71, 3.46, 10.289], [3.788, 4.874, 8.91], [0.882, 0.756, 13.865], [9.926, 9.01, 11.219], [0.936, 9.436, 10.639], [8.571, 9.499, 9.059], [10.389, 3.931, 8.907], [4.719, 7.957, 10.677], [8.378, 1.531, 9.321], [7.157, 2.704, 11.257], [2.768, 6.124, 10.908], [4.084, 3.318, 16.752], [9.216, 4.729, 6.264], [3.746, 9.859, 6.731], [6.428, 7.874, 8.591], [5.076, 3.48, 6.102], [2.205, 9.547, 6.19], [0.645, 10.102, 6.034], [0.906, 2.618, 6.365], [0.977, 9.071, 9.002], [0.717, 1.18, 5.562], [4.97, 3.604, 10.686], [3.995, 2.358, 6.631], [5.842, 6.102, 6.67], [2.51, 2.918, 6.239], [4.596, 0.791, 9.014], [4.79, 1.06, 10.598], [0.59, 2.769, 7.985], [10.373, 3.712, 5.688], [2.131, 8.623, 11.411], [10.183, 8.895, 5.339], [2.838, 4.53, 13.894], [9.233, 2.051, 14.927], [2.333, 5.594, 16.156], [9.748, 4.587, 22.838], [4.646, 8.407, 20.456], [6.008, 3.599, 17.209], [7.637, 2.875, 20.455], [0.999, 0.452, 23.132], [6.248, 8.36, 24.228], [2.744, 3.114, 24.231], [6.248, 9.834, 22.839], [2.823, 6.157, 19.028], [9.673, 2.494, 20.646], [6.248, 1.862, 22.646], [0.878, 0.531, 20.977], [6.31, 9.919, 14.804], [4.496, 1.817, 24.604], [0.998, 1.822, 24.604], [1.07, 3.131, 20.901], [7.478, 1.34, 19.08], [9.748, 3.116, 24.231], [2.749, 9.837, 22.845], [9.739, 6.623, 20.232], [6.245, 3.112, 24.23], [0.322, 6.09, 18.371], [0.998, 7.07, 24.604], [9.751, 8.364, 24.233], [4.451, 10.07, 19.268], [2.748, 1.864, 22.645], [5.471, 2.091, 12.967], [4.498, 0.45, 23.13], [4.496, 5.698, 23.124], [9.014, 4.836, 17.719], [6.251, 7.11, 22.642], [2.296, 3.474, 10.827], [7.994, 1.817, 24.602], [9.899, 9.818, 20.082], [9.575, 1.245, 19.067], [2.54, 1.77, 20.5], [7.999, 7.067, 24.597], [0.997, 5.703, 23.128], [2.608, 2.145, 16.996], [0.994, 4.264, 24.657], [6.349, 10.146, 18.743], [7.96, 2.999, 17.737], [3.0, 0.966, 18.656], [4.496, 4.258, 24.652], [5.033, 0.888, 14.615], [1.102, 5.873, 21.036], [9.754, 1.866, 22.647], [2.749, 8.362, 24.231], [6.303, 2.382, 15.414], [5.678, 2.26, 18.755], [8.285, 6.427, 18.644], [8.294, 0.459, 20.946], [7.996, 4.26, 24.653], [7.943, 5.789, 21.074], [9.75, 9.837, 22.844], [5.947, 4.931, 18.82], [7.27, 5.114, 16.378], [6.247, 4.584, 22.839], [2.744, 7.461, 20.496], [8.728, 9.65, 15.785], [4.499, 7.065, 24.597], [2.747, 7.114, 22.644], [9.759, 7.116, 22.645], [0.775, 8.233, 20.327], [7.997, 5.699, 23.126], [4.689, 5.801, 21.048], [2.745, 4.586, 22.842], [7.998, 0.448, 23.131], [4.5, 9.507, 24.656], [7.997, 9.509, 24.656], [1.0, 9.512, 24.661], [1.542, 4.561, 19.451], [6.527, 7.121, 20.174], [7.775, 2.984, 13.831], [10.006, 5.018, 15.943], [9.787, 4.322, 19.626], [3.811, 10.39, 13.302], [1.824, 7.416, 17.36], [1.282, 6.546, 14.058], [1.046, 2.312, 12.065], [4.261, 0.665, 20.944], [3.412, 6.16, 14.597], [3.257, 7.952, 15.609], [0.728, 8.764, 15.834], [5.564, 3.747, 20.498], [3.429, 0.617, 15.772], [2.916, 8.747, 18.723], [3.395, 3.518, 20.016], [8.556, 8.3, 20.388], [2.356, 9.393, 14.236], [5.244, 5.885, 15.019], [1.318, 2.818, 15.387], [1.332, 3.184, 18.078], [0.875, 4.84, 14.668], [0.334, 0.704, 16.477], [0.044, 3.929, 13.222], [7.397, 7.472, 15.046]]}, "structure_after_r2SCAN": {"cell_angstrom": [10.5, 10.5, 30.0], "elements": "Si Si Si O O Si O Si O O O O O Si O Si O Si O O O Si O O Si O O O O O Si Si Si O Si Si O Si O O O O Si O Si O O O O O Si Si O O O Si Si O O O Si O O Si O O O O O O O O O O Hf O Hf Hf Hf O O Hf O O O O O O Hf Hf O Hf Hf O O Hf Hf O O Hf Hf Hf O O O Hf O Hf O Hf Hf O O O O O Hf O O Hf O O O O O O O O O O Hf O O O O O Hf O O Hf O O O Hf Ce Ce O O O Ce O Ce O Ta O O Ce O O O O Ce O O O Ta O O O", "tags": "0111111110000101010111011111001000110011111001111100000000010000100101112111222211211221122121221212212121112212111211221111212112112221212222211111111111111111111111111", "positions_angstrom": [[6.223, 4.49, 6.708], [5.34, 4.518, 9.421], [8.662, 2.269, 10.717], [1.289, 0.443, 10.838], [8.229, 9.093, 13.232], [2.52, 4.796, 9.926], [1.079, 5.003, 9.21], [7.068, 5.877, 15.011], [7.788, 5.159, 13.75], [4.187, 0.811, 6.057], [7.568, 8.087, 6.159], [6.368, 3.982, 8.236], [7.666, 4.291, 5.96], [3.382, 7.445, 11.422], [9.73, 7.758, 7.64], [0.496, 1.322, 15.033], [4.166, 2.169, 8.251], [10.388, 9.465, 16.547], [9.373, 4.705, 7.894], [9.463, 1.672, 11.971], [10.286, 9.017, 18.075], [7.738, 9.021, 14.787], [4.89, 8.663, 6.512], [3.749, 7.234, 12.992], [8.319, 9.039, 11.626], [6.088, 5.779, 10.086], [7.455, 7.769, 11.05], [7.412, 10.305, 11.014], [3.679, 10.112, 8.351], [10.27, 10.38, 7.368], [7.502, 0.153, 9.402], [9.988, 9.17, 8.382], [6.169, 7.696, 6.968], [6.127, 0.39, 8.533], [6.182, 7.374, 10.116], [5.55, 2.271, 11.455], [9.416, 6.224, 5.61], [9.2, 7.764, 6.105], [9.664, 3.491, 10.274], [3.816, 4.838, 8.902], [1.088, 0.497, 13.759], [9.945, 9.006, 11.242], [0.961, 9.38, 10.646], [8.571, 9.499, 9.059], [10.389, 3.931, 8.907], [4.729, 7.936, 10.644], [8.353, 1.533, 9.32], [7.207, 2.595, 11.396], [2.772, 6.078, 10.873], [4.5, 2.468, 16.263], [9.216, 4.729, 6.264], [3.746, 9.859, 6.731], [6.428, 7.874, 8.591], [5.076, 3.48, 6.102], [2.205, 9.547, 6.19], [0.645, 10.102, 6.034], [0.906, 2.618, 6.365], [0.977, 9.071, 9.002], [0.717, 1.18, 5.562], [5.06, 3.587, 10.698], [3.995, 2.358, 6.631], [5.842, 6.102, 6.67], [2.51, 2.918, 6.239], [4.596, 0.791, 9.014], [4.807, 1.06, 10.601], [0.59, 2.769, 7.985], [10.373, 3.712, 5.688], [2.161, 8.558, 11.422], [10.183, 8.895, 5.339], [2.964, 4.34, 13.669], [9.48, 1.767, 14.867], [2.642, 5.172, 16.063], [9.954, 4.274, 22.785], [4.812, 8.111, 20.438], [6.271, 3.329, 17.074], [7.823, 2.588, 20.353], [1.205, 0.139, 23.078], [6.454, 8.047, 24.175], [2.95, 2.8, 24.177], [6.454, 9.521, 22.785], [3.016, 5.852, 18.964], [9.861, 2.209, 20.609], [6.453, 1.548, 22.592], [1.075, 0.243, 20.913], [6.496, 10.03, 15.016], [4.702, 1.504, 24.55], [1.203, 1.509, 24.55], [1.265, 2.829, 20.81], [7.671, 1.06, 19.011], [9.953, 2.802, 24.177], [2.955, 9.524, 22.791], [9.949, 6.356, 20.202], [6.45, 2.799, 24.176], [0.517, 5.805, 18.313], [1.204, 6.757, 24.55], [9.956, 8.051, 24.179], [4.637, 9.747, 19.24], [2.954, 1.551, 22.592], [5.293, 2.115, 13.006], [4.703, 0.137, 23.076], [4.701, 5.385, 23.07], [9.193, 4.619, 17.694], [6.456, 6.797, 22.588], [2.32, 3.414, 10.755], [8.199, 1.504, 24.548], [10.102, 9.547, 20.033], [9.758, 1.002, 18.994], [2.743, 1.468, 20.474], [8.204, 6.754, 24.544], [1.203, 5.39, 23.074], [2.783, 1.708, 16.926], [1.199, 3.951, 24.603], [6.536, 9.841, 18.757], [8.143, 2.774, 17.631], [3.188, 0.65, 18.614], [4.702, 3.945, 24.598], [5.149, 0.969, 14.706], [1.318, 5.582, 20.972], [9.959, 1.553, 22.593], [2.954, 8.049, 24.177], [6.775, 2.403, 15.179], [5.885, 1.996, 18.604], [8.493, 6.2, 18.631], [8.504, 0.193, 20.873], [8.202, 3.946, 24.599], [8.141, 5.499, 21.016], [9.956, 9.524, 22.79], [6.091, 4.646, 18.644], [7.477, 4.991, 16.326], [6.452, 4.271, 22.785], [2.907, 7.151, 20.446], [8.972, 9.46, 15.764], [4.705, 6.752, 24.544], [2.952, 6.8, 22.59], [9.964, 6.803, 22.591], [0.96, 7.953, 20.291], [8.202, 5.386, 23.072], [4.909, 5.508, 20.977], [2.95, 4.273, 22.788], [8.203, 0.135, 23.077], [4.706, 9.194, 24.602], [8.202, 9.196, 24.602], [1.206, 9.199, 24.607], [1.736, 4.259, 19.379], [6.75, 6.902, 20.183], [8.238, 3.073, 13.808], [10.195, 4.696, 15.92], [9.986, 4.027, 19.548], [4.135, 10.251, 13.36], [2.061, 7.09, 17.263], [1.424, 6.325, 14.166], [1.209, 2.172, 12.067], [4.469, 0.363, 20.889], [3.62, 5.894, 14.482], [3.48, 7.585, 15.581], [0.982, 8.525, 15.812], [5.758, 3.504, 20.379], [3.488, 0.157, 15.725], [3.097, 8.426, 18.666], [3.595, 3.2, 19.944], [8.759, 8.034, 20.377], [2.667, 9.2, 14.209], [5.454, 5.592, 14.876], [1.578, 2.532, 15.26], [1.663, 2.956, 17.924], [1.1, 4.594, 14.686], [0.635, 0.459, 16.421], [0.126, 3.753, 13.248], [7.359, 7.464, 15.123]]}, "run_times": ["melt and quench of 2 cells with the learned potential PET-MAD, 64 runs (169 atoms): 2,068 to 5,326 s each on 4 vCPUs (AMD EPYC, Intel Xeon).", "r²SCAN relaxation, 127 runs (169 atoms): 461 to 5,617 s each on 16 vCPUs (AMD EPYC, Intel Xeon).", "HSE06 single point, 4 runs (169 atoms): 771 to 1,297 s each on 16 vCPUs (AMD EPYC, Intel Xeon)."]}